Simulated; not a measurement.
{"formula": "Ca0.892Sr0.108O", "space_group": "Fm-3m", "property": "random alloy", "of": {"alloy": "Ca1-xSrxO", "x": 0.108}, "method": {"name": "r²SCAN on a special quasirandom cell of 130 atoms, at 0 K and without the entropy of mixing; the gap is HSE06's without spin–orbit coupling, self-consistent on one k-point, plus what a dense mesh adds in the end members, and with degenerate band edges averaged", "program": "The DFT code, and icet 4.0 for the arrangement", "known_error": "In our tests on four oxides of alkali or alkaline-earth metals to which it gave over 4 eV, HSE06 was 1.0 to 1.7 eV narrower than the measured band gap; in 15 alloys, mostly of tetrahedral semiconductors, its bowing was 0.2 eV off on average."}, "notes": ["The distances are means over each shared site's 6 nearest atoms.", "The formation energy is relative to fcc Ca, fcc Sr (ferromagnetic in r²SCAN, unlike the real metal; the moments lower that metal by about 8 meV per Sr atom) and O₂ molecules.", "In hindsight, the tests on four oxides probably overstate HSE06's error by about a fifth, since for Li₂O and CaO they set its indirect gap against a measured one that is probably direct. With its direct gaps for those two, HSE06 is about 0.8 to 1.35 eV too narrow."], "structure": {"cell": {"a": 4.837}, "sites": [[{"Ca": 0.892, "Sr": 0.108}, "4a", 0, 0, 0], ["O", "4b", 0.5, 0.5, 0.5]], "relaxed_in": "r²SCAN", "starting_structure": "one between the relaxed CaO and SrO, both begun in the structure of CaO, which is a measured one from the Crystallography Open Database"}, "values": {"band_gap_eV": 5.23, "band_gap_with_spin_orbit_eV": 5.22, "gap_type": "indirect", "valence_top_at": "Γ", "conduction_bottom_at": "X", "least_direct_gap_eV": 5.58, "bowing_at_this_x_eV": 0.25, "end_members_gaps_in_this_structure_eV": {"CaO": 5.31, "SrO": 4.79}, "mixing_energy_meV_per_atom": 13.5, "interaction_parameter_eV_per_shared_site": 0.28, "formation_energy_eV_per_atom": -3.179, "density_g_per_cm3": 3.59, "volume_Å3_per_atom": 14.15, "volume_above_vegards_law_percent": 0.2, "mean_nearest_neighbour_distances_Å": {"Ca–O": 2.41, "Sr–O": 2.49}}, "ground_state": {"method": "r²SCAN", "program": "dft", "energy_above_hull_meV_per_atom": 13}, "notes_on_the_results": {"notes": ["The structure is the supercell's average, in CaO's symmetry, and the atoms lie up to 0.12 Å from its sites. A learned potential took the relaxation's first steps, and DFT finished it."]}, "run_times": {"this_property": ["r²SCAN single point, 3 runs (2 atoms): from 3 s (7×7×7 k-mesh, spin-polarised) to 5 s (520 k-points) on 4 vCPUs, summing to 12 s.", "r²SCAN relaxation (2 atoms, 7×7×7 k-mesh, 4 steps): 5 s on 4 vCPUs (Intel Xeon).", "r²SCAN single point with band energies, 3 runs (2 atoms): from 2 s (7×7×7 k-mesh, bands at 73 k-points) to 4 s (65 k-points, bands at 2 k-points) on 4 vCPUs, summing to 10 s.", "The learned potential PET-MAD, first guess at the structure, which DFT may not use (2 atoms): 10 s on 4 vCPUs (AMD EPYC).", "r²SCAN single point, 3 runs (2 atoms): from 4 s (7×7×7 k-mesh, spin-polarised) to 5 s (520 k-points) on 4 vCPUs (AMD EPYC), summing to 13 s.", "r²SCAN relaxation (2 atoms, 7×7×7 k-mesh, 5 steps): 5 s on 4 vCPUs (AMD EPYC).", "r²SCAN relaxation (130 atoms, 2×2×2 k-mesh, 4 steps): 89 s on 16 vCPUs (AMD EPYC).", "r²SCAN single point with band energies, 4 runs (2 atoms): from 3 s (7×7×7 k-mesh, bands at 12 k-points) to 5 s (7×7×7 k-mesh, bands at 68 k-points) on 4 vCPUs (AMD EPYC), summing to 15 s.", "r²SCAN single point with band energies (130 atoms, 1 k-point, bands at 4 k-points): 34 s on 16 vCPUs (AMD EPYC).", "The learned potential PET-MAD, relaxations of the shaken end members, with the choice of their supercell (130 atoms): 39 s on 4 vCPUs (AMD EPYC).", "HSE06 single point with band energies, 2 runs (2 atoms, bands at 2 k-points): 5 s (6×6×6 k-mesh) and 6 s (65 k-points) on 16 vCPUs (AMD EPYC).", "HSE06 single point with band energies, 2 runs (2 atoms, bands at 2 k-points): 5 s (5×5×5 k-mesh) and 5 s (65 k-points) on 16 vCPUs (AMD EPYC).", "icet and the learned potential PET-MAD, search for a special quasirandom structure, and its relaxation to start DFT from (130 atoms): 27 s on 4 vCPUs (Intel Xeon).", "r²SCAN+SOC single point with band energies (2 atoms, 65 k-points, bands at 2 k-points): 4 s on 4 vCPUs (AMD EPYC).", "r²SCAN+SOC single point with band energies (2 atoms, 65 k-points, bands at 2 k-points): 5 s on 4 vCPUs (AMD EPYC).", "HSE06 single point with unfolded bands (130 atoms, 1 k-point, bands at 2 k-points): 45 min on 16 vCPUs (AMD EPYC).", "Together these used 13 vCPU-hours.", "Its runs, timed or not, include those on its pure end members."]}}